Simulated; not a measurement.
{"material": "amorphous SiO₂/largely crystalline HfO₂ with an oxide layer of 75% Tc and 25% Zr", "family": "dipole layers between amorphous silica and largely crystalline hafnia", "design": {"dopant": "Tc", "codopant": "Zr", "share": 25}, "added_cations_1e14_per_cm2": {"Tc": 5.44, "Zr": 1.81}, "method": "Learned potentials made this structure. NEP89 quenched the two films, and PET-MAD relaxed them, and then, with every mass set to 25 u, melted the middle of the stack at 5000 K, held it at 3200 K for 4.5 ps, cooled it to 1400 K in 9 ps and then to 100 K, and relaxed it. r²SCAN at 500 eV (PAW, Γ point, dipole correction) then relaxed it for up to 12 steps, towards 0.12 eV/Å. Atoms tagged 0 stayed where the potentials put them, and those tagged 2 moved as one body. The undoped stacks' and crystalline oxides' values were calculated beforehand in the DFT code, with the same PAW files. A threshold shift is the vacuum step of a blank, which is the same stack with a layer of HfO₂, less this stack's. In trials with Tc alone, no chain of bonds joined the silica to the hafnia in 8 of 11 cells. The shift of such a cell is that of two separate faces with the oxide between them, and not of a bonded gate stack.", "check_against_measurements": "This method missed its check: for six elements, differences between mean shifts were 0.32 V off, where 0.25 was allowed and predicting no change gives 0.44. That supports a large change's direction, and not its size. The other quantities are unchecked. No measured shift was compared for Tc. No measured shift was compared for Zr.", "limits": "There is no silicon channel, gate metal or fixed charge, and the layer was put at the interface by hand. The potentials have no explicit long-range electrostatics. PET-MAD's energies favour large dipoles more than r²SCAN's do, so it probably exaggerates differences between layers. The slab's free faces can set its gap. The melt's height is fixed by an assumed volume for each oxide, which the added thickness mostly repeats.", "note": "This is one small glass. Its step scatters from glass to glass by 0.6 to 1.2 V, depending on the layer, so only the mean of many is a prediction. A state's shares are as the DFT code divides it among the atoms, and another division would give other shares.", "zero_of_the_shifts": "The blank only adds HfO₂ to HfO₂, which should shift nothing, yet its vacuum step lies 0.26 ± 0.05 V from that of the stack with no layer, for an unknown cause. So the zero of these shifts is unsure by about that much, and those from the blank were mostly more negative than the measured ones. This layer's mean shift is negative from the blank and positive from the stack with no layer, so the calculation doesn't show which way it moves a threshold.", "r2SCAN": {"vacuum_step_hafnia_less_silica_eV": -2.118, "slab_gap_eV": 1.398, "highest_filled_state_shares": {"O": 0.96, "Si": 0.03, "Hf": 0.0, "Zr": 0.0, "Tc": 0.0}, "lowest_empty_state_shares": {"O": 0.49, "Si": 0.0, "Hf": 0.03, "Zr": 0.0, "Tc": 0.49}, "threshold_shift_V": 1.111, "largest_force_left_eV_per_angstrom": 0.343, "dopants": {"Tc": {"effective_coordination_number": 4.13, "oxygen_bond_angstrom": 1.743, "share_of_its_oxygens_on_Si": 0.0, "share_of_its_oxygens_on_Hf": 0.58}, "Zr": {"effective_coordination_number": 4.64, "oxygen_bond_angstrom": 2.053, "share_of_its_oxygens_on_Si": 0.2, "share_of_its_oxygens_on_Hf": 0.4}}, "Si_O_Si_bridges": 47, "oxygens_on_one_Si": 2, "O_O_bonds": 0}, "structure_from_the_learned_potentials": {"cell_angstrom": [10.5, 10.5, 32.0], "elements": "O Si O Si O O O O O O Si O Si O O O O Si O Si O O O Si O O Si O O O O Si Si Si O O Si O Si O O O O O O O Si Si Si O Si O Si Si O Si O O O O Si O Si Si O O O O O O Si O O Hf O O Hf Hf Hf Hf O Hf O O Hf O Hf Hf Hf Hf O Hf O O O Hf O O Hf Hf O O O O O O O O O O O Hf Hf O O O O O Hf O Hf Hf O Hf Hf O O O Hf O O O O O O O Hf O O O O O O O O O O O Zr Tc O O O O O Tc O Zr O O O O O Tc O O O O O O O Tc O O O Tc Tc", "tags": "011100111010010010100100011001100000111000110001110100000111101111111011211212222112122221111221122112222122121211212221211211122221121111121211111111111111111111111111111111111", "positions_angstrom": [[3.092, 1.121, 7.822], [0.916, 9.376, 10.703], [5.225, 5.992, 10.153], [6.042, 9.224, 11.218], [2.183, 6.984, 6.031], [3.866, 6.94, 8.072], [1.815, 2.14, 9.896], [10.337, 8.5, 9.862], [2.821, 0.87, 12.059], [9.058, 6.115, 8.74], [3.314, 9.824, 12.182], [5.565, 9.463, 7.664], [1.804, 0.98, 8.788], [9.0, 4.484, 12.531], [3.583, 2.873, 6.008], [0.832, 9.074, 6.67], [8.977, 1.748, 10.576], [8.568, 6.41, 7.23], [1.853, 10.084, 9.587], [7.041, 9.083, 8.226], [3.903, 4.361, 8.305], [10.139, 3.971, 10.202], [1.005, 6.893, 8.343], [4.42, 4.039, 6.791], [9.868, 6.897, 6.341], [5.96, 7.777, 11.984], [7.164, 1.171, 13.022], [9.535, 0.22, 5.662], [8.294, 2.97, 8.291], [10.483, 5.622, 15.591], [4.482, 9.628, 11.049], [8.001, 0.454, 6.194], [0.483, 0.132, 6.396], [3.167, 1.306, 6.217], [6.786, 10.088, 5.456], [8.024, 4.979, 6.607], [2.707, 5.03, 11.733], [6.441, 5.297, 12.462], [7.451, 4.12, 12.068], [7.524, 7.674, 7.472], [7.779, 2.079, 6.016], [0.487, 0.898, 7.843], [6.879, 8.988, 9.829], [6.671, 3.573, 16.489], [7.997, 10.326, 7.723], [5.934, 3.531, 6.998], [3.774, 6.914, 6.427], [8.763, 3.17, 9.814], [2.086, 2.179, 11.506], [2.048, 8.835, 11.77], [7.532, 3.424, 6.94], [3.896, 5.92, 12.427], [3.947, 5.738, 9.178], [5.308, 9.598, 6.067], [4.627, 8.132, 5.716], [0.841, 7.464, 6.819], [4.285, 0.281, 5.65], [7.519, 3.99, 10.456], [6.775, 10.434, 12.016], [10.466, 10.34, 11.561], [9.83, 1.264, 11.886], [4.343, 5.45, 5.963], [10.3, 6.92, 9.473], [5.367, 6.279, 11.768], [10.24, 6.369, 10.973], [1.205, 4.987, 12.356], [3.066, 3.437, 11.789], [2.674, 5.593, 10.196], [8.801, 1.122, 13.127], [1.712, 0.873, 5.585], [10.274, 4.876, 11.579], [0.596, 2.259, 12.208], [3.711, 3.041, 24.537], [3.926, 6.607, 22.473], [8.262, 8.827, 17.601], [8.911, 8.288, 26.491], [9.149, 10.06, 22.47], [10.208, 3.037, 26.12], [2.297, 8.289, 25.019], [4.96, 3.037, 26.121], [6.432, 10.037, 24.729], [7.015, 4.929, 20.563], [5.128, 8.262, 22.679], [8.96, 6.536, 24.534], [3.94, 9.98, 22.41], [8.911, 1.29, 26.491], [10.208, 6.536, 26.119], [10.209, 10.036, 26.12], [7.545, 1.287, 25.016], [1.589, 4.773, 21.069], [2.468, 0.948, 22.87], [9.732, 2.593, 18.964], [0.466, 6.462, 20.962], [8.96, 10.036, 24.534], [3.662, 8.29, 26.495], [8.93, 3.0, 22.434], [10.39, 8.084, 22.534], [3.662, 4.794, 26.496], [2.296, 4.79, 25.02], [9.335, 6.325, 22.405], [0.906, 3.098, 20.17], [0.852, 4.787, 26.542], [3.662, 1.29, 26.494], [8.911, 4.789, 26.492], [1.183, 6.539, 24.731], [2.794, 7.368, 20.828], [8.962, 3.037, 24.533], [6.105, 8.286, 26.54], [7.839, 8.4, 22.879], [6.433, 3.037, 24.731], [8.329, 9.554, 20.632], [4.959, 10.036, 26.121], [4.513, 6.225, 18.937], [7.762, 4.772, 22.796], [6.104, 1.287, 26.542], [0.359, 9.902, 17.171], [1.182, 3.037, 24.732], [1.183, 10.039, 24.731], [7.546, 4.787, 25.016], [7.9, 1.228, 22.884], [2.295, 1.288, 25.02], [6.553, 8.273, 21.159], [5.053, 1.416, 22.948], [7.545, 8.288, 25.016], [1.488, 1.221, 21.105], [2.439, 5.181, 22.818], [3.161, 5.147, 19.93], [3.711, 10.038, 24.536], [4.959, 6.536, 26.12], [6.432, 6.537, 24.729], [3.711, 6.54, 24.536], [10.319, 4.532, 22.387], [5.161, 2.52, 18.54], [0.853, 8.288, 26.544], [8.076, 6.624, 20.847], [10.289, 1.583, 22.133], [9.347, 9.921, 18.947], [8.541, 3.462, 20.415], [0.339, 0.79, 19.369], [0.853, 1.286, 26.544], [5.434, 6.268, 21.086], [6.104, 4.786, 26.542], [2.558, 8.369, 22.914], [5.334, 9.949, 20.83], [2.748, 9.949, 20.683], [9.121, 8.356, 14.876], [7.937, 6.285, 16.399], [3.89, 9.67, 13.689], [4.35, 9.427, 18.918], [1.247, 8.259, 21.136], [0.752, 2.222, 17.157], [6.274, 0.987, 14.346], [6.412, 9.014, 15.286], [0.585, 8.605, 19.579], [5.899, 3.188, 21.166], [9.432, 5.665, 16.9], [8.502, 1.126, 18.55], [4.759, 0.128, 15.256], [4.918, 10.175, 17.172], [5.794, 7.98, 19.258], [0.539, 9.981, 21.647], [10.074, 6.683, 18.09], [4.356, 2.259, 15.948], [8.047, 9.184, 15.861], [3.204, 2.934, 21.524], [9.286, 4.02, 17.635], [2.771, 0.612, 18.364], [2.429, 0.46, 15.73], [8.458, 0.299, 15.743], [6.873, 2.71, 12.592], [4.217, 4.898, 17.244], [5.119, 3.367, 17.082], [4.95, 4.622, 23.059], [6.262, 5.128, 18.831], [3.47, 7.817, 18.27], [1.526, 0.681, 17.175], [4.69, 3.027, 22.418]]}, "structure_after_r2SCAN": {"cell_angstrom": [10.5, 10.5, 32.0], "elements": "O Si O Si O O O O O O Si O Si O O O O Si O Si O O O Si O O Si O O O O Si Si Si O O Si O Si O O O O O O O Si Si Si O Si O Si Si O Si O O O O Si O Si Si O O O O O O Si O O Hf O O Hf Hf Hf Hf O Hf O O Hf O Hf Hf Hf Hf O Hf O O O Hf O O Hf Hf O O O O O O O O O O O Hf Hf O O O O O Hf O Hf Hf O Hf Hf O O O Hf O O O O O O O Hf O O O O O O O O O O O Zr Tc O O O O O Tc O Zr O O O O O Tc O O O O O O O Tc O O O Tc Tc", "tags": "011100111010010010100100011001100000111000110001110100000111101111111011211212222112122221111221122112222122121211212221211211122221121111121211111111111111111111111111111111111", "positions_angstrom": [[3.092, 1.121, 7.822], [0.91, 9.319, 10.65], [5.238, 5.943, 10.146], [6.064, 9.166, 11.168], [2.183, 6.984, 6.031], [3.866, 6.94, 8.072], [1.822, 2.128, 9.903], [10.292, 8.482, 9.835], [2.864, 0.774, 11.993], [9.058, 6.115, 8.74], [3.34, 9.717, 11.989], [5.565, 9.463, 7.664], [1.804, 0.98, 8.788], [8.998, 4.417, 12.538], [3.583, 2.873, 6.008], [0.832, 9.074, 6.67], [9.076, 1.636, 10.526], [8.568, 6.41, 7.23], [1.84, 10.072, 9.562], [7.041, 9.083, 8.226], [3.903, 4.361, 8.305], [10.091, 3.94, 10.207], [1.005, 6.893, 8.343], [4.42, 4.039, 6.791], [9.868, 6.897, 6.341], [5.968, 7.723, 11.948], [7.223, 1.033, 13.078], [9.535, 0.22, 5.662], [8.294, 2.97, 8.291], [10.62, 4.486, 15.537], [4.52, 9.564, 10.874], [8.001, 0.454, 6.194], [0.483, 0.132, 6.396], [3.167, 1.306, 6.217], [6.786, 10.088, 5.456], [8.024, 4.979, 6.607], [2.717, 4.976, 11.723], [6.448, 5.218, 12.457], [7.442, 3.992, 12.152], [7.524, 7.674, 7.472], [7.779, 2.079, 6.016], [0.487, 0.898, 7.843], [6.942, 8.939, 9.82], [6.714, 2.32, 16.516], [7.997, 10.326, 7.723], [5.934, 3.531, 6.998], [3.774, 6.914, 6.427], [8.755, 3.072, 9.826], [2.124, 2.116, 11.504], [2.081, 8.716, 11.636], [7.532, 3.424, 6.94], [3.913, 5.859, 12.421], [3.947, 5.738, 9.178], [5.308, 9.598, 6.067], [4.627, 8.132, 5.716], [0.841, 7.464, 6.819], [4.285, 0.281, 5.65], [7.469, 3.743, 10.552], [6.767, 10.394, 11.975], [10.521, 10.246, 11.609], [9.887, 1.185, 11.868], [4.343, 5.45, 5.963], [10.295, 6.901, 9.465], [5.385, 6.214, 11.758], [10.242, 6.342, 10.969], [1.204, 4.927, 12.326], [3.091, 3.384, 11.799], [2.677, 5.566, 10.199], [8.853, 1.066, 13.099], [1.712, 0.873, 5.585], [10.257, 4.845, 11.572], [0.644, 2.178, 12.216], [3.724, 1.764, 24.205], [3.949, 5.337, 22.151], [8.138, 7.822, 16.935], [8.924, 7.01, 26.16], [9.174, 8.781, 22.115], [10.221, 1.759, 25.788], [2.31, 7.011, 24.687], [4.973, 1.759, 25.789], [6.445, 8.759, 24.397], [7.016, 3.67, 20.252], [5.12, 7.012, 22.358], [8.974, 5.258, 24.202], [3.992, 8.757, 22.096], [8.924, 0.012, 26.159], [10.221, 5.258, 25.787], [10.222, 8.758, 25.788], [7.558, 0.009, 24.684], [1.618, 3.436, 20.77], [2.466, -0.292, 22.534], [9.699, 1.301, 18.678], [0.526, 5.192, 20.671], [8.973, 8.758, 24.202], [3.675, 7.012, 26.163], [8.933, 1.685, 22.105], [10.377, 6.797, 22.244], [3.675, 3.516, 26.164], [2.309, 3.512, 24.688], [9.339, 5.028, 22.086], [0.941, 1.76, 19.856], [0.866, 3.509, 26.21], [3.675, 0.012, 26.162], [8.925, 3.511, 26.16], [1.196, 5.261, 24.399], [2.851, 6.15, 20.489], [8.975, 1.76, 24.201], [6.118, 7.008, 26.208], [7.852, 7.121, 22.543], [6.446, 1.759, 24.399], [8.383, 8.26, 20.261], [4.972, 8.758, 25.789], [4.457, 5.145, 18.676], [7.774, 3.497, 22.471], [6.117, 0.009, 26.21], [0.384, 8.654, 16.879], [1.196, 1.76, 24.4], [1.196, 8.761, 24.4], [7.559, 3.509, 24.684], [7.899, -0.067, 22.56], [2.308, 0.011, 24.688], [6.568, 7.041, 20.842], [5.048, 0.138, 22.675], [7.558, 7.01, 24.685], [1.513, -0.105, 20.743], [2.44, 3.919, 22.502], [3.152, 3.942, 19.652], [3.724, 8.76, 24.204], [4.972, 5.258, 25.788], [6.445, 5.259, 24.397], [3.725, 5.262, 24.204], [10.32, 3.236, 22.033], [4.893, 1.494, 18.44], [0.867, 7.01, 26.212], [8.116, 5.319, 20.51], [10.274, 0.258, 21.776], [9.28, 8.614, 18.474], [8.48, 2.122, 20.125], [0.21, -0.548, 19.122], [0.867, 0.009, 26.212], [5.471, 5.04, 20.796], [6.117, 3.508, 26.21], [2.552, 7.103, 22.573], [5.43, 8.761, 20.563], [2.852, 8.745, 20.368], [8.748, 6.904, 14.295], [7.943, 4.831, 16.035], [3.972, 9.42, 13.452], [4.405, 8.339, 18.624], [1.274, 6.959, 20.851], [0.591, 1.006, 16.945], [6.481, 0.56, 14.432], [6.371, 8.339, 14.762], [0.691, 7.374, 19.306], [5.938, 1.921, 20.95], [9.454, 4.596, 16.738], [8.489, -0.148, 18.106], [4.934, -0.524, 15.063], [4.899, 9.202, 16.923], [5.812, 6.803, 18.953], [0.619, 8.666, 21.397], [9.79, 5.934, 17.764], [4.284, 1.398, 15.816], [8.043, 8.136, 15.187], [3.252, 1.71, 21.26], [9.467, 3.079, 17.718], [2.666, -0.529, 18.185], [2.384, -0.553, 15.521], [8.888, -0.953, 14.891], [6.875, 2.62, 12.828], [4.256, 3.967, 16.953], [5.114, 2.389, 17.02], [4.946, 3.396, 22.802], [6.166, 3.89, 18.561], [3.483, 6.756, 17.985], [1.472, -0.489, 16.935], [4.716, 1.779, 22.177]]}, "run_times": ["melt and quench of 2 cells with the learned potential PET-MAD, 64 runs (177 atoms): 2,389 to 5,946 s each on 4 vCPUs (AMD EPYC, Intel Xeon).", "r²SCAN relaxation, 128 runs (177 atoms): 175 to 1,146 s each on 16 vCPUs (AMD EPYC, Intel Xeon).", "HSE06 single point, 2 runs (177 atoms): 829 to 1,433 s each on 16 vCPUs (AMD EPYC, Intel Xeon)."]}